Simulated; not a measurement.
{"material": "amorphous Ga₂Zr₂O₇ on InGaAs₂", "family": "amorphous insulators on silicon, germanium and other cubic channels", "design": {"channel": "InGaAs2", "host": "Ga", "guest": "Zr", "share": 0.5, "nitrogen": 0}, "what": "one periodic stack of amorphous Ga₂Zr₂O₇ and InGaAs₂(001), with two interfaces", "formula": "Ga52In24Zr28As40O110", "method": "A stack is periodic, with two abrupt interfaces on InGaAs₂(001), and has no native oxide, interlayer, hydrogen or fixed charge. Both of the channel's faces end in Ga and In. The insulator has just enough extra anions to take the electrons of the faces' cut bonds. The channel is an unstrained, ordered cell of eight atoms, and not a random alloy. The insulator was melted and quenched between the faces by the learned potential PET-MAD, with every mass set to 25 u, under restraints that keep the channel whole, its back bonds free of anions, the anions apart and the film unpolarised. Then r²SCAN relaxed it for up to about eight steps at one k-point, with the channel's inner planes held, and lined up the two sides by the potentials at their atoms. The insulator's edges are medians over 6 cells of the glass alone, which PET-MAD quenched and r²SCAN relaxed. They are from PBE0 with 1/ε∞ of exact exchange, in one snapshot of PET-MAD's zero-point and 300 K vibrations. The channel's edges are HSE06's at r²SCAN's lattice, with the valence edge raised as spin–orbit coupling raises r²SCAN's. The code is our DFT code, but for the channel's lattice and spin–orbit shift and the glass's ε∞, which are VASP's.", "check_against_measurements": {"summary": "This method failed its check, against internal photoemission from one group on 12 channels and photoemission from seven groups on silicon. Between channels, a change in the insulator's conduction edge over the channel's valence edge was 0.68 eV off (root mean square), where 0.5 was allowed and predicting no change gives 0.70. A change of insulator was 0.69 eV off for electrons, against 0.64, and 0.87 for holes, against 0.92. Without silica, both were about twice as far off as predicting no change. Against internal photoemission, the conduction edges of insulators other than silica lay 0.5 eV too low on silicon, on average, and 0.5 eV too high on germanium. Barriers for holes were 0.7 eV too high on average, and Al₂O₃'s and HfO₂'s on silicon 0.9 to 2.3 eV too high. Nine of the alloy channels weren't compared, SiGe among them. The channel's gap, which the barrier for electrons subtracts, is unchecked, as are the density, the permittivity and the bonds.", "properties": {}}, "caveats": ["The potential feels no long-range field, and it sets where the ions near the interface end up, and so the interface's dipole. Melting eight pairs again in r²SCAN moved their mean barriers by up to 0.7 eV, and the standard errors leave that out.", "A stack has a gap if r²SCAN gives it over 0.3 eV at its one k-point. The others are averaged in, and the mean is unsound if they are the majority.", "By our own rule, a cell is partly crystallised if its cations' strongest Bragg peak is over half a perfect crystal's. Glassy ones have 0.15 to 0.4 of it, and some lie between.", "The hybrid's gaps of these glasses can miss those of real films by about 2 eV either way. Silica's is 9.9 eV against a measured 8.9 (Afanas'ev and Stesmans, 2000)."], "this_stack": {"electron_barrier_ev": 2.194, "hole_barrier_ev": 2.938, "r2scan_gap_at_one_k_point_ev": 1.211}, "mean_of_all_stacks": {"electron_barrier_ev": 2.18, "hole_barrier_ev": 2.948, "percent_with_a_gap": 100.0}, "partly_crystallised": false, "strongest_bragg_peak_of_the_cations": 0.261, "mean_atom_of_the_channel_faces": {"bonds_to_insulator_anions": 2.188, "bonds_to_insulator_cations": 0.062, "bonds_along_the_face": 0.0, "share_with_under_four_bonds": 0.0}, "largest_force_left_ev_angstrom": 0.06, "quench_ps": 13.8, "structure_from_learned_potential": {"lattice_angstrom": [[11.782, 0.0, 0.0], [0.0, 11.782, 0.0], [0.0, 0.0, 32.897]], "sites_fractional": [["Ga", 0.9515, 0.9618, 0.4555], ["In", 0.2625, 0.2746, 0.4507], ["Ga", 0.0144, 0.5157, 0.4408], ["In", 0.2256, 0.7413, 0.4665], ["Ga", 0.5061, 0.0306, 0.4438], ["In", 0.7506, 0.2366, 0.4602], ["Ga", 0.5415, 0.5242, 0.4415], ["In", 0.7445, 0.7417, 0.4432], ["As", 0.1237, 0.3803, 0.4007], ["As", 0.3743, 0.1363, 0.4011], ["As", 0.109, 0.8703, 0.4119], ["As", 0.3854, 0.6399, 0.4085], ["As", 0.6214, 0.3613, 0.4033], ["As", 0.8831, 0.1231, 0.4096], ["As", 0.609, 0.8813, 0.403], ["As", 0.8887, 0.6302, 0.3977], ["Ga", 0.0009, 0.2487, 0.3599], ["In", 0.2415, 0.9945, 0.3609], ["Ga", 0.0067, 0.7543, 0.358], ["In", 0.2616, 0.5118, 0.3589], ["Ga", 0.5011, 0.2531, 0.3573], ["In", 0.7508, 0.0044, 0.3597], ["Ga", 0.4958, 0.7537, 0.3589], ["In", 0.7476, 0.4955, 0.3588], ["As", 0.1151, 0.125, 0.3134], ["As", 0.385, 0.375, 0.3134], ["As", 0.1151, 0.625, 0.3134], ["As", 0.385, 0.875, 0.3134], ["As", 0.6151, 0.125, 0.3134], ["As", 0.885, 0.375, 0.3134], ["As", 0.6151, 0.625, 0.3134], ["As", 0.885, 0.875, 0.3134], ["Ga", 0.0, 0.0, 0.2686], ["In", 0.25, 0.25, 0.2686], ["Ga", 0.0, 0.5, 0.2686], ["In", 0.25, 0.75, 0.2686], ["Ga", 0.5, 0.0, 0.2686], ["In", 0.75, 0.25, 0.2686], ["Ga", 0.5, 0.5, 0.2686], ["In", 0.75, 0.75, 0.2686], ["As", 0.1151, 0.375, 0.2238], ["As", 0.385, 0.125, 0.2238], ["As", 0.1151, 0.875, 0.2238], ["As", 0.385, 0.625, 0.2238], ["As", 0.6151, 0.375, 0.2238], ["As", 0.885, 0.125, 0.2238], ["As", 0.6151, 0.875, 0.2238], ["As", 0.885, 0.625, 0.2238], ["Ga", 0.0, 0.25, 0.1791], ["In", 0.25, 0.0, 0.1791], ["Ga", 0.0, 0.75, 0.1791], ["In", 0.25, 0.5, 0.1791], ["Ga", 0.5, 0.25, 0.1791], ["In", 0.75, 0.0, 0.1791], ["Ga", 0.5, 0.75, 0.1791], ["In", 0.75, 0.5, 0.1791], ["As", 0.1151, 0.125, 0.1343], ["As", 0.385, 0.375, 0.1343], ["As", 0.1151, 0.625, 0.1343], ["As", 0.385, 0.875, 0.1343], ["As", 0.6151, 0.125, 0.1343], ["As", 0.885, 0.375, 0.1343], ["As", 0.6151, 0.625, 0.1343], ["As", 0.885, 0.875, 0.1343], ["Ga", 0.9923, 0.0021, 0.0914], ["In", 0.2426, 0.2612, 0.089], ["Ga", 0.0065, 0.4963, 0.0876], ["In", 0.2607, 0.744, 0.0893], ["Ga", 0.4948, 0.0028, 0.0912], ["In", 0.7532, 0.2493, 0.0905], ["Ga", 0.4974, 0.5047, 0.0892], ["In", 0.7547, 0.7498, 0.0881], ["As", 0.1211, 0.3809, 0.0365], ["As", 0.3808, 0.1331, 0.0476], ["As", 0.124, 0.8863, 0.054], ["As", 0.3955, 0.6297, 0.0382], ["As", 0.6288, 0.3885, 0.0485], ["As", 0.8784, 0.1237, 0.0431], ["As", 0.6187, 0.891, 0.0476], ["As", 0.9028, 0.6294, 0.0433], ["Ga", 0.9972, 0.2382, 0.997], ["In", 0.2247, 0.0297, 0.0061], ["Ga", 0.0348, 0.7637, 0.0057], ["In", 0.2384, 0.5354, 0.9889], ["Ga", 0.5013, 0.266, 0.0112], ["In", 0.7157, 0.0371, 0.997], ["Ga", 0.5467, 0.7473, 0.0014], ["In", 0.7597, 0.5107, 0.0005], ["Ga", 0.4197, 0.4472, 0.5261], ["O", 0.6891, 0.5714, 0.4539], ["Zr", 0.0838, 0.7347, 0.9095], ["O", 0.1082, 0.8076, 0.6518], ["O", 0.6951, 0.3662, 0.4989], ["O", 0.5021, 0.8002, 0.9513], ["O", 0.5601, 0.8173, 0.7154], ["O", 0.6911, 0.6846, 0.9874], ["Ga", 0.6775, 0.6373, 0.5777], ["Zr", 0.0142, 0.3218, 0.5238], ["O", 0.1585, 0.456, 0.788], ["Ga", 0.3613, 0.8524, 0.9392], ["Zr", 0.0614, 0.3025, 0.7686], ["Zr", 0.6505, 0.1455, 0.7812], ["Ga", 0.775, 0.5118, 0.497], ["O", 0.2096, 0.0231, 0.558], ["O", 0.4217, 0.9592, 0.9038], ["Ga", 0.0078, 0.9915, 0.9438], ["Ga", 0.0887, 0.9272, 0.5407], ["Zr", 0.7726, 0.6494, 0.7968], ["O", 0.4117, 0.018, 0.6951], ["O", 0.4175, 0.0434, 0.4938], ["Zr", 0.7975, 0.3911, 0.8258], ["O", 0.0005, 0.412, 0.715], ["O", 0.8388, 0.8658, 0.4755], ["O", 0.3778, 0.4425, 0.6288], ["O", 0.6242, 0.2712, 0.7446], ["O", 0.1819, 0.9635, 0.7244], ["Ga", 0.4896, 0.2964, 0.8452], ["O", 0.5833, 0.9996, 0.7591], ["O", 0.8868, 0.3673, 0.8746], ["O", 0.1131, 0.3142, 0.6367], ["Ga", 0.0414, 0.9457, 0.6365], ["Ga", 0.0514, 0.6688, 0.6292], ["O", 0.2516, 0.8882, 0.9725], ["Zr", 0.0435, 0.6295, 0.8055], ["O", 0.7606, 0.4689, 0.6942], ["O", 0.5946, 0.4082, 0.8388], ["O", 0.2949, 0.7672, 0.6988], ["O", 0.859, 0.6509, 0.5051], ["O", 0.2564, 0.066, 0.8548], ["Ga", 0.1083, 0.0325, 0.8326], ["O", 0.3355, 0.8492, 0.6011], ["Zr", 0.9936, 0.786, 0.7141], ["O", 0.746, 0.9507, 0.8555], ["Zr", 0.3651, 0.9498, 0.5442], ["O", 0.9668, 0.6396, 0.6741], ["Zr", 0.6213, 0.037, 0.585], ["Zr", 0.2221, 0.4584, 0.5947], ["Zr", 0.5726, 0.9762, 0.6919], ["O", 0.8082, 0.0661, 0.7708], ["O", 0.9413, 0.8662, 0.9753], ["O", 0.5922, 0.6685, 0.8027], ["Ga", 0.2741, 0.7547, 0.6425], ["Zr", 0.7965, 0.7734, 0.9485], ["Zr", 0.3193, 0.1491, 0.7992], ["O", 0.0846, 0.9028, 0.9066], ["O", 0.1135, 0.7853, 0.52], ["Zr", 0.7984, 0.1067, 0.8769], ["O", 0.9549, 0.0307, 0.8417], ["Zr", 0.3343, 0.914, 0.8504], ["Zr", 0.8837, 0.0852, 0.5534], ["Zr", 0.5496, 0.8377, 0.7818], ["O", 0.0398, 0.1842, 0.7208], ["O", 0.9195, 0.7512, 0.8188], ["O", 0.4365, 0.6972, 0.6455], ["O", 0.6305, 0.7738, 0.4949], ["O", 0.1138, 0.5988, 0.4741], ["O", 0.3983, 0.3217, 0.4914], ["O", 0.7493, 0.7701, 0.5747], ["Zr", 0.2486, 0.8461, 0.7579], ["Ga", 0.363, 0.6121, 0.8882], ["Zr", 0.4991, 0.1933, 0.5167], ["O", 0.5869, 0.1616, 0.9797], ["O", 0.9376, 0.933, 0.6782], ["O", 0.305, 0.7577, 0.8944], ["Zr", 0.5961, 0.433, 0.7295], ["O", 0.1116, 0.7283, 0.7558], ["Zr", 0.8605, 0.9142, 0.8066], ["Ga", 0.7514, 0.8356, 0.5247], ["Ga", 0.4388, 0.4248, 0.931], ["O", 0.5018, 0.5695, 0.7044], ["O", 0.1401, 0.0639, 0.6468], ["O", 0.995, 0.012, 0.507], ["O", 0.9912, 0.9576, 0.5843], ["O", 0.0244, 0.1995, 0.5708], ["O", 0.7358, 0.2436, 0.9166], ["O", 0.7306, 0.5066, 0.5533], ["O", 0.5124, 0.3561, 0.5614], ["O", 0.5111, 0.5546, 0.9071], ["O", 0.3229, 0.189, 0.6458], ["O", 0.6215, 0.0741, 0.8952], ["Ga", 0.3096, 0.447, 0.8001], ["O", 0.7041, 0.494, 0.7723], ["Ga", 0.8987, 0.5317, 0.7087], ["O", 0.1995, 0.6139, 0.6267], ["O", 0.2931, 0.1976, 0.7426], ["O", 0.3046, 0.521, 0.5499], ["O", 0.0829, 0.1071, 0.9757], ["O", 0.2841, 0.2959, 0.5795], ["O", 0.4809, 0.292, 0.9028], ["O", 0.7876, 0.0842, 0.6057], ["Ga", 0.8315, 0.3638, 0.9253], ["O", 0.1356, 0.1681, 0.8015], ["O", 0.1139, 0.6438, 0.8592], ["O", 0.7129, 0.9232, 0.9478], ["O", 0.1744, 0.8847, 0.818], ["O", 0.8931, 0.0786, 0.9256], ["Ga", 0.6801, 0.3486, 0.5562], ["O", 0.399, 0.7558, 0.7665], ["O", 0.8852, 0.6626, 0.7423], ["O", 0.525, 0.9071, 0.5589], ["O", 0.4462, 0.1121, 0.5699], ["O", 0.7346, 0.2156, 0.8308], ["O", 0.4984, 0.1629, 0.8161], ["O", 0.7266, 0.8194, 0.7849], ["O", 0.364, 0.8, 0.5071], ["O", 0.6357, 0.5682, 0.6268], ["O", 0.915, 0.526, 0.8049], ["Zr", 0.4454, 0.2754, 0.619], ["O", 0.4516, 0.4518, 0.7712], ["Ga", 0.5276, 0.5323, 0.8125], ["O", 0.6463, 0.1878, 0.5496], ["O", 0.5792, 0.9147, 0.6336], ["O", 0.725, 0.067, 0.6922], ["Zr", 0.1756, 0.1765, 0.6001], ["Ga", 0.009, 0.2919, 0.6771], ["Zr", 0.0126, 0.6263, 0.5271], ["O", 0.8719, 0.2147, 0.6748], ["O", 0.1407, 0.2677, 0.4949], ["O", 0.3611, 0.9717, 0.7912], ["O", 0.5826, 0.1595, 0.6342], ["O", 0.4868, 0.5591, 0.495], ["O", 0.4239, 0.3723, 0.9818], ["O", 0.1238, 0.6742, 0.969], ["Ga", 0.6671, 0.5835, 0.8977], ["O", 0.685, 0.7425, 0.9018], ["O", 0.7444, 0.9879, 0.5393], ["O", 0.9237, 0.6997, 0.9187], ["O", 0.3029, 0.5123, 0.9276], ["O", 0.8704, 0.2197, 0.5144], ["Ga", 0.4413, 0.7143, 0.7081], ["O", 0.3382, 0.3115, 0.8276], ["O", 0.9481, 0.9116, 0.7526], ["Ga", 0.5908, 0.199, 0.9255], ["O", 0.9156, 0.3053, 0.7906], ["Ga", 0.4864, 0.5429, 0.6478], ["O", 0.7468, 0.5598, 0.851], ["Ga", 0.7022, 0.4365, 0.6441], ["Zr", 0.889, 0.0665, 0.7161], ["Zr", 0.2641, 0.0928, 0.6956], ["O", 0.5615, 0.3799, 0.665], ["Ga", 0.7408, 0.1843, 0.6453], ["O", 0.6007, 0.1378, 0.4695], ["Ga", 0.4972, 0.713, 0.5141], ["O", 0.7478, 0.326, 0.6096], ["O", 0.0706, 0.4641, 0.5567], ["Zr", 0.5956, 0.9038, 0.896], ["O", 0.932, 0.4489, 0.4863], ["O", 0.74, 0.4923, 0.9373], ["Ga", 0.4922, 0.8029, 0.605], ["O", 0.3768, 0.5555, 0.8364], ["O", 0.984, 0.6785, 0.5821], ["O", 0.5232, 0.6799, 0.5687], ["O", 0.9067, 0.3478, 0.9733], ["O", 0.5074, 0.8639, 0.8425]]}, "structure_after_r2scan": {"lattice_angstrom": [[11.782, 0.0, 0.0], [0.0, 11.782, 0.0], [0.0, 0.0, 32.897]], "sites_fractional": [["Ga", 0.9491, 0.9464, 0.4548], ["In", 0.2589, 0.2627, 0.4499], ["Ga", 0.0102, 0.5023, 0.4399], ["In", 0.225, 0.7255, 0.4651], ["Ga", 0.5017, 0.0195, 0.4427], ["In", 0.7477, 0.2221, 0.4598], ["Ga", 0.5388, 0.511, 0.4417], ["In", 0.7401, 0.7283, 0.4421], ["As", 0.1228, 0.3714, 0.3999], ["As", 0.3723, 0.1288, 0.4001], ["As", 0.1077, 0.8593, 0.4115], ["As", 0.3862, 0.633, 0.4083], ["As", 0.6191, 0.3514, 0.4033], ["As", 0.8851, 0.1143, 0.4097], ["As", 0.6072, 0.8732, 0.4029], ["As", 0.8876, 0.6216, 0.3971], ["Ga", 0.9981, 0.2441, 0.3595], ["In", 0.2368, 0.9889, 0.3612], ["Ga", 0.0033, 0.7497, 0.3579], ["In", 0.2585, 0.5078, 0.3592], ["Ga", 0.4973, 0.2488, 0.357], ["In", 0.7483, 0.0007, 0.3603], ["Ga", 0.4938, 0.7499, 0.3584], ["In", 0.7427, 0.4899, 0.359], ["As", 0.1151, 0.125, 0.3134], ["As", 0.385, 0.375, 0.3134], ["As", 0.1151, 0.625, 0.3134], ["As", 0.385, 0.875, 0.3134], ["As", 0.6151, 0.125, 0.3134], ["As", 0.885, 0.375, 0.3134], ["As", 0.6151, 0.625, 0.3134], ["As", 0.885, 0.875, 0.3134], ["Ga", 0.0, 0.0, 0.2686], ["In", 0.25, 0.25, 0.2686], ["Ga", 0.0, 0.5, 0.2686], ["In", 0.25, 0.75, 0.2686], ["Ga", 0.5, 0.0, 0.2686], ["In", 0.75, 0.25, 0.2686], ["Ga", 0.5, 0.5, 0.2686], ["In", 0.75, 0.75, 0.2686], ["As", 0.1151, 0.375, 0.2238], ["As", 0.385, 0.125, 0.2238], ["As", 0.1151, 0.875, 0.2238], ["As", 0.385, 0.625, 0.2238], ["As", 0.6151, 0.375, 0.2238], ["As", 0.885, 0.125, 0.2238], ["As", 0.6151, 0.875, 0.2238], ["As", 0.885, 0.625, 0.2238], ["Ga", 0.0, 0.25, 0.1791], ["In", 0.25, 0.0, 0.1791], ["Ga", 0.0, 0.75, 0.1791], ["In", 0.25, 0.5, 0.1791], ["Ga", 0.5, 0.25, 0.1791], ["In", 0.75, 0.0, 0.1791], ["Ga", 0.5, 0.75, 0.1791], ["In", 0.75, 0.5, 0.1791], ["As", 0.1151, 0.125, 0.1343], ["As", 0.385, 0.375, 0.1343], ["As", 0.1151, 0.625, 0.1343], ["As", 0.385, 0.875, 0.1343], ["As", 0.6151, 0.125, 0.1343], ["As", 0.885, 0.375, 0.1343], ["As", 0.6151, 0.625, 0.1343], ["As", 0.885, 0.875, 0.1343], ["Ga", 0.9943, 1.0, 0.091], ["In", 0.2449, 0.2584, 0.0885], ["Ga", 0.0076, 0.4938, 0.0871], ["In", 0.2626, 0.742, 0.0889], ["Ga", 0.4974, 0.9997, 0.0907], ["In", 0.755, 0.2472, 0.09], ["Ga", 0.4993, 0.5021, 0.0886], ["In", 0.7555, 0.7486, 0.0878], ["As", 0.1205, 0.376, 0.0353], ["As", 0.3808, 0.127, 0.0466], ["As", 0.1236, 0.8818, 0.0527], ["As", 0.3954, 0.6254, 0.0368], ["As", 0.6296, 0.3847, 0.0473], ["As", 0.8791, 0.1185, 0.0423], ["As", 0.6198, 0.8869, 0.046], ["As", 0.9025, 0.6262, 0.0423], ["Ga", 0.9972, 0.2318, 0.9958], ["In", 0.2243, 0.0249, 0.0044], ["Ga", 0.0345, 0.7582, 0.0041], ["In", 0.2377, 0.529, 0.9878], ["Ga", 0.5029, 0.2593, 0.0107], ["In", 0.7191, 0.0307, 0.9947], ["Ga", 0.5471, 0.742, 0.9997], ["In", 0.7611, 0.5047, 0.9989], ["Ga", 0.4143, 0.4324, 0.5263], ["O", 0.6862, 0.5583, 0.4541], ["Zr", 0.0819, 0.7283, 0.908], ["O", 0.1052, 0.7915, 0.6511], ["O", 0.693, 0.3515, 0.4982], ["O", 0.5005, 0.7936, 0.9494], ["O", 0.5543, 0.8048, 0.714], ["O", 0.69, 0.6771, 0.9853], ["Ga", 0.674, 0.6213, 0.5773], ["Zr", 0.0093, 0.3056, 0.5225], ["O", 0.1577, 0.4369, 0.7855], ["Ga", 0.3588, 0.8443, 0.9376], ["Zr", 0.0623, 0.2866, 0.7671], ["Zr", 0.6473, 0.131, 0.7805], ["Ga", 0.7738, 0.4964, 0.4964], ["O", 0.2072, 0.0071, 0.5561], ["O", 0.4196, 0.9489, 0.9012], ["Ga", 0.009, 0.985, 0.942], ["Ga", 0.0866, 0.9102, 0.5397], ["Zr", 0.769, 0.6357, 0.7948], ["O", 0.4061, 0.0074, 0.695], ["O", 0.4137, 0.028, 0.4924], ["Zr", 0.7973, 0.3776, 0.8237], ["O", 0.9987, 0.3967, 0.7128], ["O", 0.8364, 0.8501, 0.4744], ["O", 0.3731, 0.4258, 0.6285], ["O", 0.6197, 0.2546, 0.743], ["O", 0.1772, 0.9478, 0.7223], ["Ga", 0.488, 0.2814, 0.8442], ["O", 0.581, 0.9857, 0.7576], ["O", 0.8856, 0.3555, 0.8725], ["O", 0.1109, 0.3011, 0.634], ["Ga", 0.0391, 0.9297, 0.6355], ["Ga", 0.0481, 0.6533, 0.6284], ["O", 0.2455, 0.8867, 0.9682], ["Zr", 0.04, 0.6201, 0.8051], ["O", 0.758, 0.4514, 0.6929], ["O", 0.5935, 0.392, 0.836], ["O", 0.2918, 0.753, 0.6979], ["O", 0.8621, 0.6316, 0.5044], ["O", 0.2535, 0.0518, 0.8536], ["Ga", 0.1044, 0.0155, 0.8336], ["O", 0.3316, 0.832, 0.5999], ["Zr", 0.9881, 0.7708, 0.7126], ["O", 0.7386, 0.9427, 0.8526], ["Zr", 0.3631, 0.9333, 0.5429], ["O", 0.9628, 0.6233, 0.6728], ["Zr", 0.6172, 0.0215, 0.5837], ["Zr", 0.2158, 0.4392, 0.5952], ["Zr", 0.567, 0.9646, 0.6909], ["O", 0.8053, 0.0528, 0.7688], ["O", 0.9422, 0.8593, 0.9728], ["O", 0.5885, 0.6529, 0.7997], ["Ga", 0.2712, 0.7375, 0.6417], ["Zr", 0.796, 0.7661, 0.9471], ["Zr", 0.3141, 0.1352, 0.7988], ["O", 0.0808, 0.8972, 0.9026], ["O", 0.1131, 0.7703, 0.5179], ["Zr", 0.7943, 0.0961, 0.876], ["O", 0.9499, 0.0172, 0.8399], ["Zr", 0.3322, 0.8996, 0.849], ["Zr", 0.882, 0.0682, 0.5527], ["Zr", 0.5471, 0.8236, 0.7803], ["O", 0.0418, 0.1692, 0.718], ["O", 0.9165, 0.7394, 0.8166], ["O", 0.4322, 0.6804, 0.6447], ["O", 0.6282, 0.7591, 0.4941], ["O", 0.1119, 0.584, 0.4726], ["O", 0.394, 0.308, 0.4909], ["O", 0.7473, 0.7531, 0.5736], ["Zr", 0.245, 0.8332, 0.7566], ["Ga", 0.3601, 0.6011, 0.8866], ["Zr", 0.4933, 0.1788, 0.5159], ["O", 0.5879, 0.1538, 0.9789], ["O", 0.934, 0.9181, 0.6765], ["O", 0.3036, 0.7474, 0.8927], ["Zr", 0.5939, 0.4172, 0.7287], ["O", 0.1063, 0.7155, 0.7544], ["Zr", 0.8555, 0.9027, 0.805], ["Ga", 0.749, 0.8205, 0.5241], ["Ga", 0.4392, 0.4164, 0.9298], ["O", 0.5, 0.5547, 0.7036], ["O", 0.1372, 0.0483, 0.6452], ["O", 0.9919, 0.9953, 0.5063], ["O", 0.9897, 0.9409, 0.5833], ["O", 0.0229, 0.1825, 0.5695], ["O", 0.7332, 0.2349, 0.9144], ["O", 0.7262, 0.4912, 0.5525], ["O", 0.5082, 0.3403, 0.5609], ["O", 0.5104, 0.5449, 0.9044], ["O", 0.3184, 0.1743, 0.6451], ["O", 0.6179, 0.0652, 0.8938], ["Ga", 0.3079, 0.4319, 0.7986], ["O", 0.7034, 0.4795, 0.7704], ["Ga", 0.8954, 0.5156, 0.7079], ["O", 0.1954, 0.5966, 0.6261], ["O", 0.2835, 0.1868, 0.7424], ["O", 0.2958, 0.5019, 0.5493], ["O", 0.0829, 0.1014, 0.9734], ["O", 0.282, 0.2783, 0.5785], ["O", 0.4792, 0.2826, 0.9015], ["O", 0.7834, 0.0682, 0.6045], ["Ga", 0.8301, 0.3543, 0.9234], ["O", 0.1302, 0.1501, 0.8006], ["O", 0.1123, 0.6334, 0.8585], ["O", 0.7128, 0.9154, 0.9453], ["O", 0.1713, 0.8689, 0.8172], ["O", 0.8914, 0.0694, 0.9241], ["Ga", 0.6757, 0.3331, 0.5552], ["O", 0.395, 0.7425, 0.7657], ["O", 0.8778, 0.6492, 0.7399], ["O", 0.5227, 0.8902, 0.5581], ["O", 0.442, 0.0943, 0.5686], ["O", 0.7352, 0.2027, 0.8287], ["O", 0.4954, 0.148, 0.8149], ["O", 0.7232, 0.8055, 0.7831], ["O", 0.3629, 0.7849, 0.5058], ["O", 0.6307, 0.5513, 0.6259], ["O", 0.9133, 0.5143, 0.8025], ["Zr", 0.4419, 0.2601, 0.6188], ["O", 0.4497, 0.4372, 0.77], ["Ga", 0.5247, 0.5178, 0.8118], ["O", 0.6407, 0.1725, 0.5482], ["O", 0.5728, 0.9003, 0.6331], ["O", 0.7231, 0.0523, 0.6904], ["Zr", 0.1745, 0.1576, 0.598], ["Ga", 0.0078, 0.2773, 0.675], ["Zr", 0.0147, 0.6109, 0.5267], ["O", 0.8717, 0.1983, 0.6726], ["O", 0.1347, 0.2515, 0.4931], ["O", 0.3557, 0.9592, 0.7894], ["O", 0.5789, 0.1437, 0.6331], ["O", 0.4807, 0.5441, 0.4947], ["O", 0.4267, 0.364, 0.9802], ["O", 0.1227, 0.6683, 0.9669], ["Ga", 0.667, 0.5752, 0.8961], ["O", 0.6843, 0.7336, 0.9], ["O", 0.7411, 0.9722, 0.5383], ["O", 0.9215, 0.6933, 0.916], ["O", 0.3028, 0.5032, 0.9266], ["O", 0.8662, 0.2021, 0.5141], ["Ga", 0.4375, 0.6989, 0.7078], ["O", 0.3366, 0.2971, 0.8263], ["O", 0.9422, 0.8972, 0.7507], ["Ga", 0.5885, 0.1898, 0.9249], ["O", 0.9148, 0.2939, 0.7877], ["Ga", 0.482, 0.5263, 0.6474], ["O", 0.7433, 0.5477, 0.8489], ["Ga", 0.6978, 0.4201, 0.6432], ["Zr", 0.8867, 0.0518, 0.7145], ["Zr", 0.257, 0.0814, 0.6951], ["O", 0.5571, 0.3637, 0.6641], ["Ga", 0.7382, 0.168, 0.6443], ["O", 0.5947, 0.1278, 0.468], ["Ga", 0.4953, 0.6981, 0.5135], ["O", 0.7431, 0.31, 0.6085], ["O", 0.0648, 0.448, 0.5557], ["Zr", 0.5926, 0.8942, 0.8944], ["O", 0.9274, 0.4273, 0.4832], ["O", 0.739, 0.4833, 0.9355], ["Ga", 0.4884, 0.7872, 0.6045], ["O", 0.3738, 0.5415, 0.8351], ["O", 0.9851, 0.6692, 0.5807], ["O", 0.5201, 0.6645, 0.568], ["O", 0.9073, 0.3397, 0.9709], ["O", 0.5043, 0.8504, 0.8406]]}, "definitions": "The barrier for holes is the channel's valence edge less the insulator's, and that for electrons is the insulator's conduction edge less the channel's. By our own rule, the glass's valence edge passes over one filled level for every 20 anions, which in oxides usually puts it 0.2 to 0.7 eV under the highest, and with nitrogen can put it further. Its conduction edge passes over up to as many empty levels that are spread over fewer than ten atoms.", "run_times": ["r²SCAN and HSE06 on the channel's crystal in our DFT code (8 atoms): 279 s on 16 vCPUs (AMD EPYC).", "melt, quench and vibrations of the glass with PET-MAD, 6 runs (110 atoms): 1,661 to 1,994 s each on 4 vCPUs (AMD EPYC).", "r²SCAN relaxation of the glass in our DFT code, 6 runs (110 atoms): 145 to 671 s each on 16 vCPUs (AMD EPYC, Intel Xeon).", "levels of the glass in our DFT code, once with HSE06 and twice with dielectric-dependent PBE0, 6 runs (110 atoms): 253 to 833 s each on 16 vCPUs (AMD EPYC, Intel Xeon).", "melt and quench of the insulator on the channel with PET-MAD, 10 runs (254 atoms): 651 to 1,298 s each on 16 vCPUs (AMD EPYC, Intel Xeon).", "r²SCAN relaxation of the stack in our DFT code, 10 runs (254 atoms): 235 to 556 s each on 16 vCPUs (AMD EPYC, Intel Xeon)."]}